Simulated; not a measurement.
{"formula": "Ba2InF8", "space_group": "C2/m", "property": "orbital make-up of the electronic states", "method": {"name": "r²SCAN, with Löwdin's projections of the states", "program": "our DFT code", "known_error": "In our tests on 61 crystals, our DFT code and VASP agreed within 0.05 eV on a centre and 1 point on a share nine times in ten, but another choice of orbitals often changes a share by 10 to 60% of itself, and typically moves a centre by 0.1 eV, or by 0.3 for an early metal's d and 0.7 for a metal's p."}, "notes": ["Our DFT code projects the states on free atoms' orbitals, made orthogonal by Löwdin's method, and our own script averages over energy, so counts and shares are approximate.", "A shell's centre is the mean energy of the middle 80% of its filled states, over all its element's atoms, and its marks are the means around their 10% and 90% points. Its count includes its share of the bonds, so a formally empty shell has one too.", "What a shell has below the lowest energy that is counted, as in the 2s bands of N, O and F, is left out, so its count can be short.", "Energies are from the valence-band top, and states are counted down to −12 eV, or −17 for Ba 5p and In 5s. A shell may have gaps between its marks, so its centre is a mean and needn't be a level. Weight in a distant band can pull a mark far out, and the centre too.", "The shares of the highest filled and the lowest empty state are means over any states that are degenerate with them. Those within 0.3 eV can differ, since a flatter band nearby can outweigh that state.", "The rest of the states lies in shells that aren't named, such as most elements' outer s, or in no orbital, as between the atoms. Most metals' empty p shells aren't projected on, so their neighbours' counts and shares take in part of that weight.", "The empty d shell of Ba is projected on for the shares, and not for the counts.", "The d shell of Ba is wide enough to take in part of the neighbours' states, so its weight in the filled states can be too high.", "These states are calculated without spin–orbit coupling, which would split Ba 5p and In 5p.", "The remaining notes are on the crystal's structure and ground state.", "Where the moments lie on non-metals, the gap in r²SCAN can be far narrower than a hybrid functional's.", "r²SCAN can choose the wrong magnetic order, or give one to a crystal that really has none."], "caution": "The crystal's structure or ground state is in some doubt; see the notes after the results.", "structure": {"cell": {"a": 14.996, "b": 4.425, "c": 5.378, "beta": 110.53}, "sites": [["Ba", "4i", 0.3234, 0, 0.3125], ["In", "2a", 0, 0, 0], ["F", "4i", 0.0862, 0, 0.3895], ["F", "4i", 0.1253, 0, 0.9263], ["F", "4i", 0.2803, 0, 0.7496], ["F", "4i", 0.4959, 0, 0.1762]], "relaxed_in": "r²SCAN", "starting_structure": "a calculated one from the Alexandria database"}, "values": {"filled_shells": {"Ba 5p": {"electrons_per_atom": 5.9, "centre_eV": -8.43, "lower_mark_eV": -8.7, "upper_mark_eV": -7.3}, "In 5s": {"electrons_per_atom": 0.4, "centre_eV": -4.33, "lower_mark_eV": -5.3, "upper_mark_eV": -2.5}, "In 5p": {"electrons_per_atom": 0.5, "centre_eV": -2.99, "lower_mark_eV": -5.2, "upper_mark_eV": -1.4}, "F 2p": {"electrons_per_atom": 5.7, "centre_eV": -1.5, "lower_mark_eV": -4.0, "upper_mark_eV": -0.2}}, "shares_within_0.3_eV_of_the_valence_band_top_percent": {"F 2p": 95, "Ba 5d": 2, "the rest": 3}, "shares_within_0.3_eV_of_the_conduction_band_bottom_percent": {"F 2p": 97, "Ba 5d": 1, "the rest": 2}, "shares_of_the_highest_filled_state_percent": {"F 2p": 96, "the rest": 4}, "shares_of_the_lowest_empty_state_percent": {"F 2p": 95, "Ba 5d": 2, "the rest": 3}, "other_spins_edge_below_the_valence_band_top_eV": 0.01, "other_spins_edge_above_the_conduction_band_bottom_eV": 5.44, "top_and_bottom_have_opposite_spins": false}, "ground_state": {"method": "r²SCAN", "program": "our DFT code", "energy_above_hull_meV_per_atom": 98, "magnetic_order": "ferromagnetic", "kind_of_order_is_decided_in_this_method": false}, "notes_on_the_results": {"notes": ["The highest energy at which Ba 5p holds most of the states is −8.14 eV, and the next band begins 2.25 eV above that.", "The remaining notes are on the crystal's structure and ground state.", "The magnetic order is undecided, since the lowest states are too close to rank with confidence.", "The gap depends on the order: in r²SCAN and on the same k-points, another state, with opposed spins and no net moment, has a gap that is 0.13 eV wider."]}, "run_times": {"this_property": ["Our DFT code, r²SCAN single point with density of states, 2 runs (11 atoms, 294 k-points, 1,859-point k-mesh for the density of states, spin-polarised): 44 to 77 s each on 16 vCPUs (AMD EPYC).", "Of these, the runs added for the analysis of the shells (methods run: r²SCAN) used 12 vCPU-minutes.", "Of these, the runs added for the analysis of the band edges (methods run: r²SCAN) used 21 vCPU-minutes.", "A calculation may also rest on runs that weren't added for it."]}}